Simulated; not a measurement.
{"formula": "La2AuP2O", "space_group": "C2/m", "property": "Seebeck coefficient against doping and temperature", "of": {"carriers": "holes"}, "method": {"name": "Boltzmann equation at a constant relaxation time, on r²SCAN's bands with spin–orbit coupling", "program": "The DFT code and BoltzTraP2 26.3.1", "known_error": "In our tests on six undoped semimetals at 300 K, it had the wrong sign in four, and missed the measured coefficients by 9 to 177 μV/K. In later tests with the DFT code on ScAs and WSi₂, whose bands overlap by over 1 eV, it had the right signs, and missed their small coefficients by up to 7 μV/K. In our tests on 18 doped crystals with gaps under 1 eV in r²SCAN, it missed 76 measured coefficients by 24 μV/K in the median, and nine in ten by under 100."}, "notes": ["BoltzTraP2 interpolated the bands from 671 k-points that symmetry leaves distinct, and misses further points near the edges by about 1 meV.", "Each mass is that of one parabolic band with as many holes and the same conductivity or Seebeck coefficient. Those are of the holes alone, and count the undoped crystal's own among them.", "While one sign of carrier conducts, the coefficient depends on how the relaxation time changes with energy, and not on its length. The second set of values has scattering in proportion to the density of states, which in doped crystals missed measurements by more, nearly always falling short, and sometimes had the wrong sign.", "Doping only moves the Fermi level in the static crystal's bands, which is crude at 10²¹ per cm³. Phonon drag and polarons are left out, and whether the crystal can be so doped or so heated isn't calculated."], "caution": "Some of these results are doubtful; see the notes after them.", "values": {"net_doping_per_cm3": [1e+18, 1e+19, 1e+20, 1e+21], "seebeck_coefficient_microvolt_per_K": {"300 K": [-48, 9, 97, 10], "600 K": [-29, -14, 87, 26], "900 K": [-16, -9, 47, 45]}, "seebeck_coefficient_with_scattering_by_density_of_states_microvolt_per_K": {"300 K": [16, 48, 70, -15], "600 K": [53, 60, 92, -18], "900 K": [70, 72, 86, -8]}, "seebeck_coefficient_by_axis_microvolt_per_K": {"best conducting": {"300 K": [-141, 140, 105, 12], "600 K": [91, 101, 132, 26], "900 K": [86, 90, 115, 43]}, "second": {"300 K": [107, -96, 86, 2], "600 K": [-113, -102, 27, 23], "900 K": [-91, -86, -26, 47]}, "third": {"300 K": [-179, -150, 55, 37], "600 K": [-203, -199, -118, 59], "900 K": [-216, -216, -200, 69]}}, "conductivity_over_relaxation_time_1e18_per_ohm_m_s": {"300 K": [2.0, 1.9, 6.1, 40], "600 K": [5.9, 5.9, 7.7, 39], "900 K": [10, 10, 11, 38]}, "conductivity_over_relaxation_time_by_axis_1e18_per_ohm_m_s": {"best conducting": {"300 K": [3.0, 2.7, 12, 91], "600 K": [8.1, 8.5, 15, 88], "900 K": [16, 16, 20, 85]}, "second": {"300 K": [2.3, 2.6, 5.2, 28], "600 K": [7.8, 7.5, 7.2, 28], "900 K": [13, 12, 11, 28]}, "third": {"300 K": [0.6, 0.51, 0.7, 1.9], "600 K": [1.9, 1.7, 1.1, 2.0], "900 K": [3.2, 3.1, 2.2, 2.1]}}, "undoped_seebeck_coefficient_microvolt_per_K": {"300 K": -54, "600 K": -31, "900 K": -16}, "undoped_seebeck_coefficient_with_scattering_by_density_of_states_microvolt_per_K": {"300 K": 12, "600 K": 52, "900 K": 69}, "undoped_seebeck_coefficient_by_axis_microvolt_per_K": {"best conducting": {"300 K": -145, "600 K": 90, "900 K": 86}, "second": {"300 K": 102, "600 K": -114, "900 K": -92}, "third": {"300 K": -182, "600 K": -203, "900 K": -216}}, "undoped_conductivity_over_relaxation_time_1e18_per_ohm_m_s": {"300 K": 2.0, "600 K": 5.9, "900 K": 10}, "undoped_conductivity_over_relaxation_time_by_axis_1e18_per_ohm_m_s": {"best conducting": {"300 K": 3.0, "600 K": 8.1, "900 K": 16}, "second": {"300 K": 2.3, "600 K": 7.8, "900 K": 13}, "third": {"300 K": 0.61, "600 K": 1.9, "900 K": 3.2}}, "undoped_carriers_of_each_sign_per_cm3": {"300 K": 1.4e+19, "600 K": 4.9e+19, "900 K": 1e+20}, "fermi_level_below_the_valence_band_top_eV": {"300 K": [-0.01, 0.0, 0.08, 0.47], "600 K": [0.01, 0.01, 0.07, 0.46], "900 K": [0.03, 0.03, 0.08, 0.44]}, "conductivity_mass_in_electron_masses": {"300 K": [0.47, 0.47, 0.46, 0.7], "600 K": [0.48, 0.48, 0.48, 0.71], "900 K": [0.5, 0.5, 0.51, 0.74]}, "seebeck_mass_in_electron_masses": {"300 K": [0.84, 0.84, 0.79, 0.33], "600 K": [0.76, 0.76, 0.73, 0.43], "900 K": [0.68, 0.68, 0.66, 0.51]}, "highest_power_factor_over_relaxation_time_1e10_W_per_m_K2_s": {"300 K": 5.8, "600 K": 11, "900 K": 13}, "doping_at_that_power_factor_per_cm3": {"300 K": 1e+20, "600 K": 2e+20, "900 K": 4e+20}, "seebeck_coefficient_at_that_power_factor_microvolt_per_K": {"300 K": 94, "600 K": 89, "900 K": 79}, "with_a_coefficient_of_at_least_100_microvolt_per_K": {"highest_power_factor_over_relaxation_time_1e10_W_per_m_K2_s": {"300 K": 5.8}, "doping_at_that_power_factor_per_cm3": {"300 K": 9e+19}, "seebeck_coefficient_at_that_power_factor_microvolt_per_K": {"300 K": 101}}, "gap_of_these_bands_eV": 0.02}, "structure": {"cell": {"a": 15.456, "b": 4.281, "c": 10.099, "beta": 130.46}, "sites": [["La", "4i", 0.1323, 0, 0.4522], ["La", "4i", 0.174, 0, 0.1147], ["Au", "4i", 0.413, 0, 0.2023], ["P", "4i", 0.1456, 0, 0.7674], ["P", "4i", 0.4537, 0, 0.8585], ["O", "4i", 0.2767, 0, 0.4243]], "relaxed_in": "r²SCAN", "starting_structure": "a calculated one from the Materials Project"}, "ground_state": {"method": "r²SCAN", "program": "dft", "energy_above_hull_meV_per_atom": 0, "magnetic_order": "none"}, "notes_on_the_results": {"notes": ["The undoped crystal's own electrons and holes change the coefficient by 10 μV/K or more up to 10¹⁹ per cm³ at 300 K, up to 10²⁰ at 600 K and up to 10²⁰ at 900 K, and the second set's often at heavier doping and lower temperature too. Those values, of which some even have their sign reversed, hang on the gap, and on giving electrons and holes the same relaxation time. r²SCAN usually makes a gap too narrow. HSE06 gives these bands a gap of 0.18 eV.", "The bands have a gap of 0.02 eV, against an overlap of 0.07 eV without spin–orbit coupling. A narrow gap or an overlap can change much with the method, and these results with it. r²SCAN puts empty f bands too low and filled ones too high, so these results would be unreliable if the narrow f bands of La lay near a band edge, which this calculation doesn't tell.", "Within 0.3 eV of their top, the valence bands have maxima at Γ (one valley).", "If the real crystal has a gap, even HSE06 may leave it too narrow or closed, since the structure was relaxed without one, which can move the bonds that set it.", "The undoped values hang on the gap, and the coefficient above all on the assumption that electrons and holes have the same relaxation time. At 300, 600 and 900 K the two sets disagree even in its sign, so the bands alone don't settle it.", "The values without an axis are for grains of all orientations side by side. In so low a symmetry the axes are the conductivity's principal ones, which are found anew at each doping and temperature. It can conduct under 5% as well along the third as it does at best, so the coefficient there is of little use, and a few carriers of the other sign can set it.", "The highest power factor is sought among the dopings of 10¹⁷ to 10²¹ per cm³ that give the coefficient the carriers' own sign, and leave the Fermi level within 0.5 eV of the gap. At 300, 600 and 900 K its coefficient is under 100 μV/K in size, so the carriers' own conduction of heat would leave a poor thermoelectric.", "The remaining notes are on the crystal's structure and ground state.", "The ground state's bands, in r²SCAN, touch or overlap only slightly, and that functional can close a real gap."]}, "run_times": {"this_property": ["r²SCAN+SOC single point with band energies, 4 runs (12 atoms, 192 k-points): from 43 s (bands at 50 k-points) to 2.2 min (bands at 262 k-points) on 16 vCPUs (AMD EPYC), summing to 6.2 min.", "BoltzTraP2, band interpolation and Boltzmann transport (12 atoms, 6 bands, 671 irreducible k-points): 23 s on 4 vCPUs (AMD EPYC).", "BoltzTraP2, band interpolation and search for valleys (12 atoms, 6 bands, 671 irreducible k-points): 13 s on 4 vCPUs (Intel Xeon).", "Together these used 1.7 vCPU-hours."]}}